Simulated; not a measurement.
{"step": "Ir(MeCp)(cod)* → Ir(cod)* + (MeCp)*", "covered_by": "(MeCp)*, 1 in the cell, or 0.6 a nm²", "abbreviations": {"MeCp": "methylcyclopentadienyl, C6H7", "cod": "1,5-cyclooctadiene, C8H12"}, "face": "Ir(111)", "about": "Part of a network of reactions for the thermal atomic layer deposition of Ir on itself. The slab was cut from the crystal at rev-vdW-DF2's lattice (a = 3.859 Å), and is 11.1 Å thick, with its lowest 67% of atoms held. In rev-vdW-DF2's tests of this slab with Cl, CO and an adatom, a finer k-mesh than the energies' moved an energy of adsorption by up to 0.02 eV (1.0%), a wider cell (where the site was the same) by 0.05 eV (2.3%), and more held layers by 0.06 eV (2.9%), where the percentages are of those energies' mean size.", "method": "Plane-wave PAW DFT in our DFT code. rev-vdW-DF2 made the structures and vibrations, from starts that learned potentials proposed, and r²SCAN+rVV10, optB88-vdW and RPBE are single points on those structures. optB88-vdW is close kin to rev-vdW-DF2, so their agreement shows little. RPBE has no dispersion, so it binds large fragments too weakly, to the slab and to each other. A star marks what is adsorbed. Energies are electronic, with no zero-point energy unless they say so. PET-MAD ran with D3 dispersion. The slab is Ir150, with its lowest 100 atoms held, in a cell of 1.61 nm² by 32.5 Å, with a dipole correction. Its k-mesh is 2×2 shifted for structures and 3×3 shifted for energies, which are extrapolated from a Gaussian smearing of 0.2 eV. Each energy had a search for lower electronic states. rev-vdW-DF2's also tested for a magnet, and the other methods have spin only where it found one. In a bond or a structure the slab's atoms are marked (s) and the layer's (l), and z is from the slab's highest atom under the layer alone. Atoms count as bonded within 1.22 times the sum of their covalent radii plus 0.1 Å, and hollows of different stacking aren't told apart. Wavenumbers are with the slab held still, so by the reduced mass the stretch of a bond to one of its atoms is too low, by up to about half where that atom is much the lighter. The layer is held still too, so the stretch of a heavy atom's bond to one of its light atoms can be several times too low. The layer's copies are spectators, and whatever the equation names is added to them. Every structure has that same count, which stay whole on the slab but are arranged anew, and its energy is taken against the layer alone, as its own search arranged it, which needn't be the lowest way. What is added can squeeze the spectators into the rest of a small cell, which can cost more than on a wide face at this coverage. Only a metal atom that is added, bare or in a complex, may bond to spectators, and not if one of its ligands is their like. Any other bond to one counts as another species, and so as another step. Whether such a layer would form, or last at a process's temperature, isn't tested here. Each reactant and product is at its lowest found, in a cell of its own with the whole layer. But Ir(MeCp)(cod)* was sought by landing the free molecule, so a lower form may lie behind a barrier. A path may pass through such a form, and the values still count from the given one.", "the_layer_alone_in_rev-vdW-DF2": {"copies_by_their_bonds": {"C to 1 Ir (×5)": 1}}, "search": "The learned potential PET-MAD began 32 scans, tried tops in 96 further arrangements of the spectators, and refined the lowest. DFT tried 3 of its lowest paths, and a lower one may exist. Moves between sites, of the spectators too, are taken to be faster than the step.", "known_errors": ["Against 15 barriers of small molecules on Ru, Rh, Ir and NiAl, derived from measurements (three are those of functionals that match molecular beams, one of them RPBE), the mean absolute error was 0.41 eV (46% of the mean size) in rev-vdW-DF2, 0.50 (55%) in r²SCAN+rVV10, 0.35 (39%) in optB88-vdW and 0.16 (18%) in RPBE. On average rev-vdW-DF2 put the 7 from the gas 0.56 eV (77%) too low, the 5 splittings on the surface 0.29 eV (31%) too low and the 3 recombinations 0.28 eV (22%) too high. In rev-vdW-DF2, 29 differences between them of over 0.2 eV (0.87 on average) were 58% off, and 86% had the right sign. So rev-vdW-DF2 missed our pass mark (0.2 eV and 25%, with differences under 50% off and 85% right in sign). RPBE met it. Trends between faces are barely tested. No measured case had a halogen, a precursor or a large ligand, or was on Mo or a silicide.", "In all 26 whole reactions that were checked against tabulated enthalpies (of metal halides, carbonyls and RuO₄), all four methods put the way from the gaseous precursor to the film too far uphill, by a mean 1.6 to 1.9 eV a molecule (47% to 57% of the mean size). Their spread doesn't show this error, and how it's shared among the steps is unknown.", "That check is of clean faces. Among spectators only two values were checked, water's binding among O on Ru and CO's barrier to burning among O on Rh (with 0.44 of a layer, against the measured 0.5), and the mean absolute error was 0.18 eV (20% of the mean size) in rev-vdW-DF2, 0.33 (37%) in r²SCAN+rVV10, 0.18 (21%) in optB88-vdW and 0.27 (30%) in RPBE. These are too few for a pass.", "A lower arrangement may exist. A fragment that is no step's reactant has seldom had such a start.", "Of 161 random states and tops on covered faces, a search twice as long from another seed found one lower by over 0.1 eV for 29 (18%), by 1.12 eV at most, and only a higher one for 25. It found one for 1 of the 2 that had none.", "In 14 random cases with no spin in the narrower cells, VASP's r²SCAN+rVV10 gave the saddles' heights over their two ends within 0.008 eV of this program's on average (1.0% of their mean size), and 0.04 eV at worst."], "outcome": "The top is a saddle that was converged on DFT's forces, with a negative curvature along its mode. DFT relaxations from its two sides gave the structures before and after it. Those could stop at 0.05 eV/Å, so either may be a shelf and no true minimum. The saddle's mode hardly changes the reacting Ir–C distance, so it's mainly another motion, such as a turn, a slide or an approach to the slab.", "top_above_the_reactants_eV": {"covered": {"r²SCAN+rVV10": 1.05, "optB88-vdW": 1.15, "RPBE": 1.74}, "clean": {"r²SCAN+rVV10": 0.91, "optB88-vdW": 0.83, "RPBE": 1.23}}, "top_above_the_free_molecule_eV": {"covered": {"r²SCAN+rVV10": -0.4, "optB88-vdW": -0.21, "RPBE": 2.25, "signs": "differ, but only by RPBE's"}, "clean": {"r²SCAN+rVV10": -0.73, "optB88-vdW": -0.53, "RPBE": 1.68}}, "rise_of_the_top_from_the_clean_face_eV": {"RPBE": 0.57, "signs": "agree"}, "rates": {"about": "By transition-state theory, at kT/h over the highest in free energy of the top and the two sides, with no tunnelling, diffusion or count of equivalent paths. Where two fragments meet, a constant is per site, and is to be multiplied by both coverages. The adsorbate's atoms vibrate harmonically on a rigid slab, with imaginary modes and those under 50 cm⁻¹ raised to that, which understates the entropy of what is loosely bound. They leave out the layer's own vibrations and the entropy of its arrangements. The products apart have no energy here, so no rise to them is counted.", "°C": [200, 300, 400], "forward": {"rev-vdW-DF2_zero_point_change_to_the_top_eV": -0.13, "rev-vdW-DF2_prefactor_over_the_top_at_300_°C_per_s": "1.0e+13", "log10_rate_constant_per_s": {"rev-vdW-DF2": [2.5, 4.4, 5.7], "r²SCAN+rVV10": [3.1, 4.9, 6.2], "optB88-vdW": [2.0, 4.0, 5.4], "RPBE": [-4.2, -1.2, 1.0], "range": [7.3, 6.1, 5.2], "range_without_RPBE": [1.1, 0.9, 0.8]}}, "from_the_gas": {"about": "Of an ideal gas that is trapped at every collision, and then either leaves or takes this step, on 15 sites a nm². It assumes a free way to where the path begins, which may be a ready hole in the layer, so the real chance may be orders of magnitude lower.", "collisions_per_site_and_s_at_10_Pa": [4100.0, 3800.0, 3500.0], "log10_chance_per_collision_if_the_way_in_is_free": {"rev-vdW-DF2": [-3.0, -3.2, -3.3], "r²SCAN+rVV10": [-0.1, -0.3, -0.7], "optB88-vdW": [-1.4, -1.8, -2.1], "RPBE": [-27.5, -23.4, -20.5], "range": [27.4, 23.1, 19.8], "range_without_RPBE": [2.9, 2.9, 2.6]}}}, "in_rev-vdW-DF2": {"apart": {"Ir(MeCp)(cod)*": "no bond to the slab"}, "along_the_path": {"before": {"eV_against_the_top_on_the_structures_mesh": -0.96, "parting_Ir1–C7_Å": 2.21, "bonded": "C to 1 Ir"}, "top": {"eV_against_the_top_on_the_structures_mesh": 0.0, "parting_Ir1–C7_Å": 2.27, "bonded": "C to 1 Ir (×2)"}, "after": {"eV_against_the_top_on_the_structures_mesh": -3.65, "parting_Ir1–C7_Å": 4.68, "bonded": "Ir to 3 Ir; C to 1 Ir (×5)"}}, "at_the_top": {"bonds_to_the_slab_Å": {"C7–Ir(s)": [2.24], "C9–Ir(s)": [2.23]}, "own_bonds_Å": {"C2–C6": 1.48, "Ir1–C7": 2.27, "C6–C7": 1.45, "C7–H8": 1.15, "Ir1–C9": 2.28, "C7–C9": 1.5, "C9–C11": 1.44, "C6–C13": 1.41, "C11–C13": 1.4, "Ir1–C15": 2.12, "Ir1–C17": 2.1, "C15–C17": 1.43, "C17–C19": 1.51, "C19–C22": 1.54, "Ir1–C25": 2.12, "C22–C25": 1.52, "Ir1–C27": 2.11, "C25–C27": 1.43, "C27–C29": 1.51, "C15–C32": 1.52, "C29–C32": 1.54}, "bader_charge_e": 0.32, "bader_charges_e": {"Ir1": 0.46, "C2": 0.01, "C6": -0.01, "C7": -0.25, "C9": -0.25, "C11": -0.03, "C13": -0.03, "C15": -0.07, "C17": -0.08, "C19": 0.06, "C22": 0.05, "C25": -0.08, "C27": -0.07, "C29": 0.03, "C32": 0.04}, "work_function_eV": {"the_layer_alone": 4.93, "with_it": 3.7}, "wavenumbers_cm-1": "60i 30 36 47 59 61 63 77 96 136 155 170 189 191 232 248 252 318 342 362 373 393 410 478 488 506 530 570 590 614 642 670 689 760 774 793 796 813 815 859 863 881 886 889 903 947 956 958 973 976 983 992 995 1037 1053 1071 1108 1141 1151 1167 1187 1190 1212 1218 1257 1271 1282 1290 1307 1312 1335 1341 1348 1373 1387 1403 1410 1413 1427 1430 1434 1450 1458 2517 2583 2745 2804 2906 2909 2920 2954 2956 2958 2962 2965 2977 2981 2991 3006 3020 3103 3131", "to_the_nearest_spectators_Å": ["H28–H(l) 2.25"], "structure_Å": "Ir1 0.00 0.00 3.37; C2 2.42 -3.18 3.22; H3 2.80 -3.79 2.37; H4 2.48 -3.79 4.14; H5 3.11 -2.33 3.28; C6 1.03 -2.75 2.92; C7 0.67 -1.69 2.01; H8 1.31 -0.74 1.90; C9 -0.82 -1.63 2.00; H10 -1.40 -0.67 1.82; C11 -1.27 -2.66 2.90; H12 -2.31 -2.87 3.11; C13 -0.15 -3.35 3.39; H14 -0.19 -4.20 4.07; C15 1.32 1.66 3.46; H16 2.01 1.57 2.61; C17 1.54 0.78 4.57; H18 2.42 0.12 4.49; C19 1.10 1.05 5.99; H20 1.76 1.80 6.47; H21 1.22 0.12 6.57; C22 -0.37 1.50 6.04; H23 -0.45 2.59 5.97; H24 -0.81 1.22 7.01; C25 -1.17 0.85 4.92; H26 -1.88 0.07 5.24; C27 -1.45 1.51 3.69; H28 -2.36 1.23 3.15; C29 -0.91 2.88 3.34; H30 -1.45 3.66 3.90; H31 -1.13 3.06 2.27; C32 0.61 3.00 3.55; H33 0.84 3.48 4.52; H34 1.02 3.66 2.76; Ir(s) 1.32 -1.76 -0.13; Ir(s) -1.43 -1.77 -0.14; H(l) -3.83 2.82 2.54"}}, "notes": ["Ir(MeCp)(cod)* is bound differently on the clean face (C to 1 Ir), so the two faces' values are of unlike states.", "On the clean face, the saddle's mode hardly changes the reacting Ir–C distance, so it's mainly another motion, such as a turn, a slide or an approach to the slab.", "In RPBE the reactant lies above the free molecule at this structure, so barriers and rates from that state mean little there."], "doubts": ["The barrier to getting through the layer from the gas has no estimate here, and may be what limits this step."], "run_times": ["a search for a fragment's layers with the learned potential PET-MAD (241 atoms): 2,875 s on 16 vCPUs (AMD EPYC).", "anneals by molecular dynamics, and relaxations with a learned potential, and not DFT (163 atoms): 93 s on one shared H100.", "relaxations with a learned potential, and not DFT (163 atoms): 2 s on one shared H100.", "rev-vdW-DF2 relaxation of a slab in our DFT code, 5 runs (163 atoms): 213 to 380 s each on 16 vCPUs (AMD EPYC).", "a run of our DFT code that needed more memory, 3 runs (163 to 197 atoms): 250 to 686 s each on 16 vCPUs (AMD EPYC, Intel Xeon).", "rev-vdW-DF2 single point on a slab in our DFT code, with a search for lower electronic states, 2 runs (163 atoms): 730 to 1,062 s each on 32 vCPUs (AMD EPYC, Intel Xeon).", "a search for a fragment's poses with the learned potential PET-MAD (184 atoms): 1,918 s on 16 vCPUs (AMD EPYC).", "a search for a step's saddles with the learned potential PET-MAD, 2 runs (184 to 197 atoms): 6,794 to 6,908 s each on 16 vCPUs (AMD EPYC).", "a search for a fragment's poses among spectators with the learned potential PET-MAD (197 atoms): 756 s on 16 vCPUs (AMD EPYC).", "rev-vdW-DF2 search for a saddle and its ends in our DFT code, with the learned potential PET-MAD choosing the steps (197 atoms): 5,649 s on 16 vCPUs (AMD EPYC).", "r²SCAN+rVV10 single point on a slab in our DFT code, with a search for lower electronic states, 2 runs (163 to 197 atoms): 1,111 to 1,679 s each on 16 vCPUs (AMD EPYC, Intel Xeon).", "optB88-vdW single point on a slab in our DFT code, with a search for lower electronic states, 2 runs (163 to 197 atoms): 292 to 508 s each on 16 vCPUs (AMD EPYC, Intel Xeon).", "RPBE single point on a slab in our DFT code, with a search for lower electronic states, 2 runs (163 to 197 atoms): 235 to 978 s each on 16 vCPUs (AMD EPYC, Intel Xeon).", "rev-vdW-DF2 single point on a slab in our DFT code, with a search for lower electronic states (163 atoms): 191 s on 16 vCPUs (Intel Xeon).", "a run of our DFT code that needed more memory (197 atoms): 1,544 s on 32 vCPUs (AMD EPYC).", "rev-vdW-DF2 single point on a slab in our DFT code, with a search for lower electronic states (197 atoms): 2,215 s on 60 vCPUs (Intel Xeon).", "rev-vdW-DF2 force constants of an adsorbate by finite differences in our DFT code, 6 runs (197 atoms): 1,716 to 5,814 s each on 16 vCPUs (AMD EPYC, Intel Xeon)."]}